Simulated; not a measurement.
{"formula": "LiNO3", "space_group": "R-3c", "property": "relaxed structure and ground state", "method": {"name": "r²SCAN", "program": "ABINIT 10.8.3", "in_general": "The crystal is relaxed with density functional theory in ABINIT, a plane-wave PAW code, using r²SCAN, a meta-GGA functional, with spin. DFT starts from a learned potential's guess (PET-MAD or PET-OMat) where that lies near the starting structure, and from the starting structure too where the guess goes far. A few collinear magnetic orders are tried wherever a moment survives, and the relaxation keeps the starting symmetry unless such an order lowers it. All this is at 0 K, for perfectly ordered crystals, without zero-point energy, spin–orbit coupling, a Hubbard U or long-range dispersion forces. ABINIT's PAW files are the JTH set, which was made with PBE.", "caveats": ["With this program's PAW files, the formation energies of some oxides, nitrides and fluorides lay 0.04 to 0.07 eV per atom from another program's in tests."]}, "values": {"volume_Å3_per_atom": 9.51, "density_g_per_cm3": 2.41, "formation_energy_eV_per_atom": -1.031, "band_gap_eV": 3.65, "least_direct_gap_eV": 4.02, "magnetic_order": "none"}, "structure": {"cell": {"a": 4.686, "c": 15.008}, "sites": [["Li", "6b", 0, 0, 0], ["N", "6a", 0, 0, 0.25], ["O", "18e", 0.267, 0, 0.25]], "relaxed_in": "r²SCAN", "starting_structure": "a calculated one from the Materials Project", "before_relaxation": {"space_group": "R-3c", "cell": {"a": 4.655, "c": 14.836}, "sites": [["Li", "6b", 0, 0, 0], ["N", "6a", 0, 0, 0.25], ["O", "18e", 0.2702, 0, 0.25]]}}, "notes_on_the_results": {"notes": ["Relaxed LiNO₃: space group R-3c, 10 atoms in the primitive cell, 9.51 Å³ per atom, 2.41 g/cm³", "Neighbours: Li has 6 O at 2.14 Å [LiO₆ octahedron]. N has 3 O at 1.25 Å. O has 1 N at 1.25 Å and 2 Li at 2.14 Å. The shortest Li–Li distance is 3.68 Å.", "Formation energy: −1.031 eV per atom, from bcc Li (space group Im-3m), N₂ molecules and O₂ molecules.", "Magnetism: no moments survive from a start with parallel spins.", "Band gap (r²SCAN): 3.65 eV, indirect, from a point near k = (0.24, 0.38, 1) to a point near k = (0, 0, 0.6). The least direct gap is 4.02 eV, at the zone-boundary point k = (0, 0.5, 1). Here k is in the reciprocal axes of the conventional cell."]}, "run_times": {"this_calculation": ["ABINIT, r²SCAN single point, 2 runs (10 atoms): 75 s (200 k-points) and 83 s (4×4×4 k-mesh, spin-polarised, light settings) on 16 vCPUs (AMD EPYC).", "The learned potential PET-OMat, finite-difference Hessian to precondition DFT's relaxation (10 atoms): 9 s on 4 vCPUs (AMD EPYC).", "ABINIT, r²SCAN relaxation (10 atoms, 4×4×4 k-mesh, 3 steps): 2.0 min on 16 vCPUs (AMD EPYC).", "ABINIT, r²SCAN single point with band energies (10 atoms, 108 k-points, bands at 173 k-points): 2.1 min on 16 vCPUs (AMD EPYC).", "Together these used 1.8 vCPU-hours."]}}